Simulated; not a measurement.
{"what": "The least recoil energy that knocks WO₂ off a surface, as in sputtering and in the ion step of plasma atomic layer etching", "surface": "W(110), with half a layer of O in threefold hollows (2×1)", "kick": "It's given to the group WO₂, led by its W, with ligands that it shared with its neighbours, along the outward normal. All its atoms get the same velocity, whereas a real collision usually hits one. Of a recoil of the W alone, only 85% would be the motion of the group as a whole, so its threshold could be quite different.", "series": "Other records change the material, its ending, the modifier, its coverage, the kicked atoms or the angle.", "method": "Born–Oppenheimer molecular dynamics in plane-wave PAW DFT, with r²SCAN in VASP, a cutoff of 400 eV and no dipole correction. It has a shifted 2×2 mesh, Gaussian smearing of 0.2 eV, whose free energy it follows, and the PAW files O and W.", "search": "The kicked atoms are given one common velocity, and the rest start still, at 0 K. Velocity Verlet moves them on VASP's forces, with no thermostat and a time step that keeps each move under about 0.1 Å. As bonds stretch, the electrons are solved again from spin-polarised starts, and a lower state is taken. A trial near the threshold then goes back to about where that state became the lower. The energy that it still gains is added to the outward motion of the kicked atoms and their ligands. A trial ends once the leading atom has turned back, or has come clear, with whatever it carries, by 2.5 Å more than the covalent radii's sum and at least 4 Å, or by 0.8 Å less once it's over the whole slab and pulled by under 0.2 eV/Å. One that does neither in 1.6 ps or 700 steps, or that nears the slab's next image, counts as not leaving. One that is clear counts as leaving if it has energy to spare. That is its kinetic energy along the normal, less the binding that remains and the numerical drift of the total energy, of which a hot molecule, or one with atoms that weren't kicked, is charged only its rise's share. The binding comes from the slab and the fragment calculated apart, each neutral and as it stands. Kicks are tried until one that takes it off and one that doesn't lie within 6%. That assumes that a stronger kick never does less, which can fail where the atom runs into others or can take them with it. Where that seemed likely, a weaker kick was tried too.", "limits": "This is one site and one direction, and counts only the first flight. What leaves is taken to be neutral, and the electrons stay in their lowest state that was found. Their total spin is free to change, which a real flight may be too quick for, and would then cost more. There are no vibrations, which would spread the threshold, and no spin–orbit coupling, which would lower it for a heavy open-shell atom. It isn't the ion energy at which sputtering begins, since an ion passes on only part of its energy, and that has to be turned outwards.", "check_against_measurements": "Three thresholds in r²SCAN were checked against electron-beam damage. A threshold's largest part is the energy to free an atom, which was checked by 24 elements' cohesive energies, without zero-point or spin–orbit terms. In r²SCAN those are a mean of 0.36 eV (6%) off, and the differences between elements 0.51 eV (25%), of which 94% have the right sign. The three thresholds meet the marks that were set beforehand, but those differences miss theirs, of 20%, so a comparison between elemental solids is rough. W's own cohesive energy is 8.06 eV, 9.4% under the measured one (Kittel, 2005). Its bonds to other elements weren't checked.", "slab": "W₆₄O₈, over 113 Å². The slab was cut from the bulk crystal, with 4 atomic layers. The lowest 2 are held at the bulk's places. Its lattice is r²SCAN+rVV10's, from our DFT code. Its free atoms were relaxed in r²SCAN in VASP, to a largest force of 0.02 eV/Å.", "threshold_in_r²SCAN": {"eV": 13.4, "between_eV": [13.11, 13.64], "found": "as the middle of those two kicks, to within 2.0%", "the_W_leaves_just_above_it_as": "W"}, "the_kicked_atoms": {"about": "In r²SCAN, before the kick. Bonds are judged by distance, up to 1.25 times the covalent radii's sum, but none is counted between a compound's cations, and only one for an H on a non-metal. Bader's charges scatter by about 0.1 e between like atoms.", "kicked_mass_Da": 215.8, "depth_of_the_W_under_the_highest_atom_Å": 1.14, "bonds_to_the_rest_Å": {"W–W": [2.61, 2.71, 2.74, 2.74, 2.76, 2.87, 3.13, 3.14, 3.18, 3.19], "O–W": [2.05, 2.05, 2.05, 2.06]}, "bonds_within_the_group_Å": {"W–O": [2.05, 2.06]}, "Bader_charges_e": {"the_kicked_W": 0.59, "the_whole_group": -1.49, "mean_of_the_atoms_that_hold_it": {"W": 0.28}}}, "frozen_removal_energy": {"about": "The energy to take the kicked atoms far away with every atom frozen, theirs and the slab's, as single points on the r²SCAN structure. The slab and the free atoms are each neutral, and each the lowest that a few starting spins led to. The other methods start from r²SCAN's electronic states, and only rVV10 has long-range dispersion. Nothing relaxes, so it's more than a desorption energy.", "eV": {"r²SCAN": 16.43, "r²SCAN+rVV10": 16.99, "PBEsol": 16.74, "RPBE": 13.81}, "the_methods": "agree that it costs energy", "spread_eV": 3.18, "spread_%_of_r²SCAN's": 19.4, "moments_in_r²SCAN_μB": {"free WO₂": 2, "the slab that is left": 0.0}}, "trials_in_r²SCAN": [{"kick_eV": 11.14, "outcome": "the W turned back", "after_fs": 257, "steps_calculated": 88, "highest_rise_of_the_group's_centre_Å": 2.87, "gained_by_changes_of_spin_state_eV": 0.02, "drift_of_the_total_energy_%_of_the_kick": 0.0}, {"kick_eV": 13.11, "outcome": "the W turned back", "kicked_atoms_that_the_W_left_behind": ["O"], "after_fs": 303, "steps_calculated": 103, "highest_rise_of_the_group's_centre_Å": 3.47, "gained_by_changes_of_spin_state_eV": 0.02, "drift_of_the_total_energy_%_of_the_kick": 0.0}, {"kick_eV": 13.64, "outcome": "W leaves", "kicked_atoms_that_the_W_left_behind": ["O", "O"], "after_fs": 326, "steps_calculated": 111, "highest_rise_of_the_group's_centre_Å": 4.51, "kinetic_energy_along_the_normal_eV": 0.3, "binding_that_remains_eV": 0.18, "spare_eV": 0.13, "gained_by_changes_of_spin_state_eV": 0.01, "drift_of_the_total_energy_%_of_the_kick": -0.1}, {"kick_eV": 14.2, "outcome": "W leaves", "kicked_atoms_that_the_W_left_behind": ["O", "O"], "after_fs": 291, "steps_calculated": 100, "highest_rise_of_the_group's_centre_Å": 4.75, "kinetic_energy_along_the_normal_eV": 0.79, "binding_that_remains_eV": 0.19, "spare_eV": 0.59, "gained_by_changes_of_spin_state_eV": 0.01, "drift_of_the_total_energy_%_of_the_kick": 0.1}, {"kick_eV": 15.38, "outcome": "W leaves", "kicked_atoms_that_the_W_left_behind": ["O", "O"], "after_fs": 235, "steps_calculated": 87, "highest_rise_of_the_group's_centre_Å": 5.01, "kinetic_energy_along_the_normal_eV": 1.53, "binding_that_remains_eV": 0.17, "spare_eV": 1.35, "gained_by_changes_of_spin_state_eV": 0.01, "drift_of_the_total_energy_%_of_the_kick": 0.1}, {"kick_eV": 18.05, "outcome": "W leaves", "kicked_atoms_that_the_W_left_behind": ["O", "O"], "after_fs": 209, "steps_calculated": 85, "highest_rise_of_the_group's_centre_Å": 5.15, "kinetic_energy_along_the_normal_eV": 2.13, "binding_that_remains_eV": 0.26, "spare_eV": 1.86, "gained_by_changes_of_spin_state_eV": 0.01, "drift_of_the_total_energy_%_of_the_kick": 0.1}, {"kick_eV": 19.87, "outcome": "W leaves", "kicked_atoms_that_the_W_left_behind": ["O", "O"], "after_fs": 201, "steps_calculated": 85, "highest_rise_of_the_group's_centre_Å": 5.36, "kinetic_energy_along_the_normal_eV": 2.72, "binding_that_remains_eV": 0.21, "spare_eV": 2.5, "gained_by_changes_of_spin_state_eV": 0.01, "drift_of_the_total_energy_%_of_the_kick": 0.0}, {"kick_eV": 23.3, "outcome": "WO leaves", "kicked_atoms_that_the_W_left_behind": ["O"], "after_fs": 156, "steps_calculated": 81, "highest_rise_of_the_group's_centre_Å": 4.53, "kinetic_energy_along_the_normal_eV": 4.79, "binding_that_remains_eV": 0.1, "spare_eV": 4.72, "gained_by_changes_of_spin_state_eV": 0.05, "drift_of_the_total_energy_%_of_the_kick": -0.1}], "the_slowest_flight_that_left": {"about": "In r²SCAN, after the kick of 13.64 eV. The rise, the kinetic energy and the pull are along the normal, for the centre of mass of the kicked atoms with any ligands that hung on them, less any that have broken away. Their moment is that within the PAW spheres, which hold only part of it.", "columns": ["fs", "rise_Å", "kinetic_energy_eV", "the_cell's_potential_energy_eV", "pull_back_eV_per_Å", "moment_μB"], "rows": [[15.63, 0.52, 10.88, 2.26, 7.74, 0.0], [34.89, 1.07, 7.4, 4.14, 4.34, 0.0], [55.73, 1.57, 5.72, 5.6, 1.91, 1.97], [76.73, 2.03, 4.92, 6.74, 3.49, 2.59], [103.64, 2.52, 2.61, 9.43, 5.29, 2.92], [142.63, 3.02, 1.54, 10.72, 2.42, 4.19], [199.63, 3.52, 0.41, 11.47, 1.47, 4.42], [232.63, 4.02, 0.41, 11.07, 1.27, 4.44], [325.63, 4.51, 0.23, 11.37, -1.16, 4.53]], "hardest_pull_eV_per_Å": 7.74, "at_a_rise_of_Å": 0.52, "as_W_comes_clear": {"angle_from_the_normal_deg": 55, "kinetic_energy_of_its_sideways_motion_eV": 0.61, "kinetic_energy_of_the_slab_eV": 1.35, "largest_move_of_an_atom_of_the_slab_Å": 0.3}}, "tests_of_the_method": {"The frozen removal energy in r²SCAN on a Γ-centred 3×3 mesh": {"eV": 16.61, "difference_eV": 0.18, "difference_%": 1.1}}, "structure": {"about": "In Å, with atoms counted from 0.", "cell": [[10.951, 0.0, 0.0], [-3.65, 10.325, 0.0], [0.0, 0.0, 21.9]], "symbols": ["W", "W", "W", "W", "W", "W", "W", "W", "W", "W", "W", "W", "W", "W", "W", "W", "W", "W", "W", "W", "W", "W", "W", "W", "W", "W", "W", "W", "W", "W", "W", "W", "W", "W", "W", "W", "W", "W", "W", "W", "W", "W", "W", "W", "W", "W", "W", "W", "W", "W", "W", "W", "W", "W", "W", "W", "W", "W", "W", "W", "W", "W", "W", "W", "O", "O", "O", "O", "O", "O", "O", "O"], "positions": [[0.913, 1.291, 2.0], [0.0, 3.872, 2.0], [-0.913, 6.453, 2.0], [-1.825, 9.034, 2.0], [3.65, 1.291, 2.0], [2.738, 3.872, 2.0], [1.825, 6.453, 2.0], [0.913, 9.034, 2.0], [6.388, 1.291, 2.0], [5.476, 3.872, 2.0], [4.563, 6.453, 2.0], [3.65, 9.034, 2.0], [9.126, 1.291, 2.0], [8.213, 3.872, 2.0], [7.301, 6.453, 2.0], [6.388, 9.034, 2.0], [1.825, 2.581, 4.235], [0.913, 5.162, 4.235], [0.0, 7.744, 4.235], [2.738, 0.0, 4.235], [4.563, 2.581, 4.235], [3.65, 5.162, 4.235], [2.738, 7.744, 4.235], [5.476, 0.0, 4.235], [7.301, 2.581, 4.235], [6.388, 5.162, 4.235], [5.476, 7.744, 4.235], [8.213, 0.0, 4.235], [-0.913, 2.581, 4.235], [-1.825, 5.162, 4.235], [-2.738, 7.744, 4.235], [0.0, 0.0, 4.235], [2.718, 3.888, 6.457], [1.805, 6.469, 6.458], [0.893, 9.051, 6.457], [3.63, 1.307, 6.458], [5.466, 3.883, 6.503], [4.553, 6.464, 6.504], [3.641, 9.045, 6.503], [6.379, 1.302, 6.504], [8.194, 3.888, 6.457], [7.281, 6.469, 6.458], [6.368, 9.051, 6.457], [9.106, 1.307, 6.458], [-0.009, 3.883, 6.503], [-0.922, 6.464, 6.504], [-1.834, 9.045, 6.503], [0.903, 1.302, 6.504], [3.543, 5.25, 8.65], [2.631, 7.832, 8.649], [5.369, 0.087, 8.65], [4.456, 2.669, 8.649], [6.414, 5.128, 8.712], [5.502, 7.71, 8.712], [4.589, 10.291, 8.712], [7.327, 2.548, 8.712], [9.019, 5.25, 8.65], [8.107, 7.832, 8.649], [10.844, 0.087, 8.65], [9.932, 2.669, 8.649], [0.938, 5.128, 8.712], [0.026, 7.71, 8.712], [-0.887, 10.291, 8.712], [1.852, 2.548, 8.712], [4.99, 6.066, 9.851], [4.078, 8.647, 9.851], [6.815, 0.904, 9.851], [5.903, 3.485, 9.851], [-0.486, 6.066, 9.851], [-1.398, 8.647, 9.85], [1.34, 0.904, 9.851], [0.428, 3.485, 9.851]], "held_atoms": [0, 1, 2, 3, 4, 5, 6, 7, 8, 9, 10, 11, 12, 13, 14, 15, 16, 17, 18, 19, 20, 21, 22, 23, 24, 25, 26, 27, 28, 29, 30, 31], "kicked_atoms": [52, 64, 67], "direction_of_the_kick": [0, 0, 1], "moves_of_over_0.2_Å_by_the_end_of_the_trial_at_13.64_eV": {"W 52": [-0.69, -1.61, 4.92], "W 53": [0.09, -0.19, -0.04], "W 56": [0.12, 0.13, -0.22], "O 64": [-0.21, 0.21, -0.03], "O 65": [0.21, 0.09, -0.07], "O 67": [0.04, -0.12, -0.2]}}, "run_times": ["r²SCAN relaxation in VASP (72 atoms): 1,340 s on 32 vCPUs (AMD EPYC).", "single point in VASP (r²SCAN), 10 runs (69 to 72 atoms): 288 to 1,295 s each on 32 vCPUs (AMD EPYC, Intel Xeon).", "single points of a free atom or molecule in VASP, in several spin states (r²SCAN), 3 runs (1 to 3 atoms): 332 to 588 s each on 16 vCPUs (AMD EPYC).", "a leg of a r²SCAN trajectory in VASP, 30 runs (72 atoms): 2,051 to 10,756 s each on 32 vCPUs (AMD EPYC, Intel Xeon).", "single points in VASP (r²SCAN, r²SCAN+rVV10, PBEsol, RPBE), 2 runs (69 to 72 atoms): 338 to 963 s each on 32 vCPUs (AMD EPYC, Intel Xeon).", "single points of a free atom or molecule in VASP, in several spin states (r²SCAN, r²SCAN+rVV10, PBEsol, RPBE) (3 atoms): 443 s on 16 vCPUs (AMD EPYC).", "r²SCAN single point in VASP, with Bader's charges by critic2 (72 atoms): 254 s on 32 vCPUs (AMD EPYC)."]}